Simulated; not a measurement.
{"formula": "BaRuAs", "space_group": "P4/nmm", "property": "Mössbauer parameters", "of": {"nucleus": "99Ru"}, "method": {"name": "r²SCAN+rVV10", "program": "dft", "known_error": "In our tests its isomer shifts missed 11 measured ones by 0.06 mm/s on average, of a range of 1.9."}, "notes": ["The parameters are for atoms at rest. Velocities are for the γ ray of 89.4 keV. The coupling is eQVzz, for the excited level's tabulated quadrupole moment Q of +231 mb (Stone, IAEA, INDC(NDS)-0833, 2021).", "The isomer shift is against Ru metal, from the density at the nucleus by a straight line that is fitted to the measured shifts of 11 sites. Four of those are complex ions, which we calculated in salts of our own choice. We haven't compared this nucleus's calculated couplings with measured ones."], "values": {"sites": {"Ru": {"isomer_shift_mm_per_s": -0.52, "quadrupole_coupling_mm_per_s": 0.26, "Vzz_1e21_V_per_m2": 3.31, "asymmetry": 0, "Vzz_axis": "along c"}}}, "structure": {"origin_choice": 2, "cell": {"a": 4.18, "c": 9.796}, "sites": [["Ba", "2c", 0.25, 0.25, 0.2884], ["Ru", "2a", 0.75, 0.25, 0], ["As", "2c", 0.25, 0.25, 0.8728]], "relaxed_in": "r²SCAN+rVV10", "starting_structure": "a calculated one from the Alexandria database"}, "ground_state": {"method": "r²SCAN+rVV10", "program": "dft", "energy_above_hull_meV_per_atom": 150, "magnetic_order": "none"}, "notes_on_the_results": {"notes": ["By Löwdin's projections, Ru's d orbitals hold 7.50 electrons, and dxy + dx²−y² − (dxz + dyz)/2 − dz² is −0.23, with z along the axis of Vzz. These counts move charge from anions to cations, so they compare only between sites with like neighbours, and to about 0.03 electron. A positive imbalance makes Vzz more positive, but uneven p orbitals, which aren't counted, often outweigh it."]}, "run_times": {"this_property": ["r²SCAN+rVV10 single point with electric field gradients (6 atoms, 2,352 k-points): 7 s on 16 vCPUs (AMD EPYC).", "r²SCAN+rVV10 single point with electric field gradients (6 atoms, 1,152 k-points): 19 s on 4 vCPUs (Intel Xeon).", "r²SCAN+rVV10 single point (6 atoms, 576 k-points): 22 s on 4 vCPUs (Intel Xeon).", "Together these used 4.6 vCPU-minutes."]}}